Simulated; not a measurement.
{"material": "TiB on InAlAs₂(001)", "family": "metallic compounds on III–V and II–VI semiconductors", "design": {"semiconductor": "InAlAs2", "face": "(001)", "contact": "TiB"}, "name": "TiB on InAlAs₂(001)", "semiconductor": "InAlAs2", "semiconductor_face": "(001)", "contact": "TiB", "contact_structure": "relaxed from COD 9008946", "contact_space_group": "Pnma", "spin": "none, so any magnetic order is left out", "terminating_element": null, "segregated_element": null, "method": "Periodic cells of alternating semiconductor and contact, each with two interfaces and its own orientation of the contact, which takes the strain. The learned potential PET-MAD chose each cell's endings and arrangement. Our DFT code then relaxed all but the semiconductor's middle in r²SCAN (PAW, 480 eV). A barrier joins r²SCAN's Fermi level to the bulk's HSE06 band edges through the electrostatic potential in that middle, with spin–orbit coupling in the valence edge. It and the interface energy are means of the cell's two interfaces. The interface energy is against the bulk semiconductor and the strained contact, whose strain energy is the learned potential's, at the chemical potentials given, which are in the middle of any range that is left free, and against the pure element for any added atoms. That with no reservoir has each cell at the potentials that favour it least, of those that the two crystals allow with the difference between the two mixed elements held as given. A relaxation has settled once its forces are under 0.12 eV/Å and the next step promises under 0.03 eV, or once they are under 0.35 eV/Å and two steps have gained under 0.03 eV.", "check_against_measurements": {"summary": "This method failed its comparison with measurements on such contacts. Against 47 published barriers of cleanly laid contacts on III–V crystals, nearly all pure metals and two on an antimony-covered face, it was 0.30 eV off (root mean square), and 0.19 eV too low on average. The difference between two contacts on one crystal was 0.22 eV off, which is worse than the 0.17 eV of predicting none, though the difference between two semiconductors under one metal did beat that. These compounds, the ordered alloys and interface energies are unchecked. So these values are this method's, and aren't known to be a real contact's.", "properties": {}}, "notes": ["with one cell, the barrier is that of the arrangement found, and another search could give a different one", "arsenic's chemical potential is against its layers as r²SCAN relaxed them, which lie much further apart than in grey arsenic", "every interface is clean and at 0 K; the search lets the outer 3 to 4 Å of each crystal mix, which for a reactive metal can take up most or all of the contact, as that may be only 11 Å thick", "the search is short and can miss the lowest arrangement, and the barriers have no image lowering or band bending", "the k-mesh is shifted to leave out the zone's centre, so states at a band's very edge aren't sampled; a negative barrier means that the Fermi level lies in the band, and its size is rough", "VASP supplied the band edges' small steps from the k-mesh to the true extrema, and the spin–orbit shift", "the two mixed elements' chemical potentials differ as the energies of formation of InAs and AlAs do, or as nearly as the contact allows", "InAlAs₂ is an ordered crystal, which stands for the alloy with equal parts"], "caution": "Some of these results are doubtful; see the notes after them.", "electron_barrier_eV": 0.78, "hole_barrier_eV": 0.58, "hse06_band_gap_eV": 1.36, "interface_energy_J_per_m2": 1.11, "interface_energy_with_no_reservoir_J_per_m2": 2.39, "values_are": "means over the cells", "cells_without_a_result": 0, "barrier_standard_error_eV": 0.14, "barrier_standard_error_is": "from the 0.14 eV by which such a contact's cells usually scatter", "chemical_potentials_against_the_elements_eV": {"In": -0.37, "Al": -0.85, "As": -0.37, "Ti": -0.9, "B": -0.9}, "cells": [{"contact_face": "(100)", "contact_strains_percent": [2.0, 1.6], "area_angstrom2": 86.3, "formula": "Al20As48B60In20Ti72", "electron_barrier_eV": 0.78, "hole_barrier_eV": 0.58, "interface_energy_J_per_m2": 1.11, "rough_electron_barriers_at_the_semiconductors_upper_and_lower_faces_from_the_field_in_its_middle_eV": [0.68, 0.88], "k_mesh": [4, 4, 1], "largest_force_eV_per_angstrom": 0.115, "relaxation_settled": true, "thickest_mixed_layer_angstrom": 0.0, "contact_atoms": 132, "contact_atoms_over_3.6_angstrom_from_the_semiconductors": 100, "structure_from_the_learned_potential": {"lattice_angstrom": [[4.156, 8.311, 0.0], [-8.311, 4.156, 0.0], [-0.835, -1.477, 42.69]], "species": ["Ti", "Ti", "Ti", "Ti", "Ti", "Ti", "B", "B", "B", "B", "B", "B", "B", "B", "B", "B", "B", "B", "Ti", "Ti", "Ti", "Ti", "Ti", "Ti", "Ti", "Ti", "Ti", "Ti", "Ti", "Ti", "As", "As", "As", "As", "As", "As", "In", "In", "In", "In", "In", "As", "As", "As", "As", "As", "Al", "Al", "Al", "Al", "Al", "As", "As", "As", "As", "As", "In", "In", "In", "In", "In", "As", "As", "As", "As", "As", "Al", "Al", "Al", "Al", "Al", "As", "As", "As", "As", "As", "In", "In", "In", "In", "In", "As", "As", "As", "As", "As", "Al", "Al", "Al", "Al", "Al", "As", "As", "As", "As", "As", "In", "In", "In", "In", "In", "As", "As", "As", "As", "As", "Al", "Al", "Al", "Al", "Al", "As", "As", "As", "As", "As", "As", "As", "Ti", "Ti", "Ti", "Ti", "Ti", "Ti", "Ti", "Ti", "Ti", "Ti", "Ti", "Ti", "B", "B", "B", "B", "B", "B", "B", "B", "B", "B", "B", "B", "Ti", "Ti", "Ti", "Ti", "Ti", "Ti", "Ti", "Ti", "Ti", "Ti", "Ti", "Ti", "B", "B", "B", "B", "B", "B", "B", "B", "B", "B", "B", "B", "Ti", "Ti", "Ti", "Ti", "Ti", "Ti", "Ti", "Ti", "Ti", "Ti", "Ti", "Ti", "B", "B", "B", "B", "B", "B", "B", "B", "B", "B", "B", "B", "Ti", "Ti", "Ti", "Ti", "Ti", "Ti", "Ti", "Ti", "Ti", "Ti", "Ti", "Ti", "B", "B", "B", "B", "B", "B", "B", "B", "B", "B", "B", "B", "Ti", "Ti", "Ti", "Ti", "Ti", "Ti"], "cartesian_positions_angstrom": [[-4.01, 3.816, -16.316], [-6.784, 5.195, -16.307], [0.841, 6.579, -16.301], [-1.24, 2.415, -16.304], [-4.7, 9.347, -16.294], [-1.938, 7.97, -16.294], [-5.796, 7.156, -15.416], [-0.266, 4.371, -15.422], [-3.028, 5.78, -15.413], [-0.962, 9.917, -15.388], [1.816, 8.52, -15.376], [-3.734, 11.297, -15.368], [0.715, 2.872, -15.02], [-4.816, 5.655, -15.018], [-2.053, 4.266, -15.027], [2.798, 7.022, -14.977], [0.021, 8.412, -14.97], [-2.75, 9.805, -14.973], [1.719, 4.856, -14.281], [-5.898, 3.511, -14.282], [-1.043, 6.261, -14.287], [-3.136, 2.102, -14.284], [-0.355, 0.712, -14.222], [-3.836, 7.649, -14.22], [-6.258, 6.241, -13.324], [-0.744, 3.443, -13.326], [-3.453, 4.897, -13.31], [1.381, 7.567, -13.243], [-1.417, 9.09, -13.231], [-4.176, 10.406, -13.194], [0.259, 5.451, -12.233], [-4.456, 2.895, -12.228], [-2.392, 6.987, -12.18], [-1.807, 1.35, -12.172], [-5.275, 8.281, -12.13], [-7.24, 4.208, -12.124], [2.199, 6.625, -10.474], [-2.195, 10.001, -10.457], [-6.232, 6.238, -10.272], [-2.118, 2.752, -9.921], [-2.028, 5.582, -9.93], [-4.157, 10.397, -8.67], [0.152, 6.274, -8.636], [-0.142, 10.356, -8.634], [-4.207, 6.2, -8.579], [0.059, 2.124, -8.574], [-4.229, 4.109, -7.238], [-4.172, 8.33, -7.284], [0.018, -0.005, -7.282], [0.077, 4.214, -7.237], [0.003, 8.316, -7.259], [-6.265, 4.15, -5.874], [-6.198, 8.318, -5.874], [2.092, 8.314, -5.92], [-2.076, 4.156, -5.943], [-2.088, 8.309, -5.922], [-2.078, 10.389, -4.298], [-6.233, 6.233, -4.298], [2.078, 6.233, -4.298], [-2.078, 2.078, -4.298], [-2.078, 6.233, -4.298], [-4.156, 2.078, -2.695], [-4.156, 6.233, -2.695], [-4.156, 10.389, -2.695], [0.0, 2.078, -2.695], [0.0, 6.233, -2.695], [-4.156, 4.156, -1.348], [-4.156, 8.311, -1.348], [0.0, 0.0, -1.348], [0.0, 4.156, -1.348], [0.0, 8.311, -1.348], [-6.233, 4.156, 0.0], [-6.233, 8.311, 0.0], [2.078, 8.311, 0.0], [-2.078, 4.156, 0.0], [-2.078, 8.311, 0.0], [-2.078, 10.389, 1.603], [-6.233, 6.233, 1.603], [2.078, 6.233, 1.603], [-2.078, 2.078, 1.603], [-2.078, 6.233, 1.603], [-4.156, 2.078, 3.206], [-4.156, 6.233, 3.206], [-4.156, 10.389, 3.206], [0.0, 2.078, 3.206], [0.0, 6.233, 3.206], [-4.156, 4.156, 4.554], [-4.156, 8.311, 4.554], [0.0, 0.0, 4.554], [0.0, 4.156, 4.554], [0.0, 8.311, 4.554], [-6.257, 4.151, 5.921], [-6.214, 8.266, 5.894], [2.102, 8.386, 5.918], [-2.092, 4.141, 5.876], [-2.09, 8.315, 5.927], [2.158, 6.246, 7.399], [-2.203, 6.196, 7.489], [-2.08, 10.398, 7.55], [-6.337, 6.209, 7.564], [-2.01, 2.144, 7.588], [0.032, 6.278, 8.882], [-4.159, 2.128, 9.146], [-4.184, 10.104, 9.153], [-4.232, 5.879, 9.169], [-0.002, 2.201, 9.286], [-0.166, 8.275, 10.2], [0.18, 4.39, 10.381], [-4.352, 7.975, 10.361], [-3.957, 3.958, 10.858], [-4.201, 11.152, 11.379], [-7.125, 4.923, 11.611], [-2.206, 7.776, 11.612], [1.716, 8.101, 11.754], [-1.672, 2.073, 11.849], [2.091, 4.239, 12.065], [-1.237, 5.504, 12.197], [-1.645, 11.004, 12.266], [-5.203, 5.084, 13.398], [0.378, 2.413, 13.404], [-3.176, 9.268, 13.432], [-0.33, 7.885, 13.436], [-2.546, 3.742, 13.434], [2.425, 6.458, 13.505], [-3.448, 12.007, 14.208], [-2.76, 6.475, 14.278], [2.055, 9.265, 14.28], [0.015, 5.088, 14.396], [-5.542, 7.821, 14.449], [-0.707, 10.588, 14.51], [-6.641, 5.685, 15.14], [-1.101, 2.937, 15.152], [-1.792, 8.455, 15.162], [-3.891, 4.304, 15.163], [0.973, 7.053, 15.174], [-4.564, 9.818, 15.186], [-0.13, 1.396, 15.46], [-5.684, 4.177, 15.52], [-0.827, 6.925, 15.524], [-3.575, 8.314, 15.53], [-2.881, 2.793, 15.524], [1.961, 5.544, 15.561], [2.949, 7.538, 16.406], [-1.912, 4.766, 16.417], [0.856, 3.36, 16.434], [-4.675, 6.132, 16.435], [-2.615, 10.293, 16.438], [0.179, 8.892, 16.439], [-4.341, 3.361, 17.312], [-2.256, 7.516, 17.314], [-7.116, 4.753, 17.298], [-5.024, 8.9, 17.325], [-1.562, 1.974, 17.298], [0.507, 6.13, 17.32], [-1.161, 9.71, 18.215], [-3.238, 5.555, 18.207], [-3.931, 11.101, 18.202], [-6.01, 6.937, 18.214], [1.614, 8.326, 18.204], [-0.472, 4.168, 18.209], [-2.14, 11.221, 18.561], [-4.217, 7.059, 18.565], [3.401, 8.447, 18.555], [1.322, 4.288, 18.565], [0.633, 9.834, 18.561], [-1.449, 5.673, 18.563], [-3.118, 9.257, 19.459], [-5.198, 5.098, 19.456], [2.424, 6.488, 19.459], [0.342, 2.327, 19.454], [-0.348, 7.872, 19.458], [-2.427, 3.713, 19.457], [-0.694, 10.643, 20.338], [-2.772, 6.486, 20.338], [-3.466, 12.028, 20.336], [-5.543, 7.871, 20.339], [2.076, 9.257, 20.335], [-0.002, 5.101, 20.338], [-1.793, 8.444, 21.231], [-3.87, 4.291, 21.23], [-4.563, 9.83, 21.231], [-6.641, 5.675, 21.229], [0.978, 7.059, 21.23], [-1.1, 2.905, 21.229], [-5.661, 4.172, 21.588], [-3.583, 8.326, 21.59], [-0.12, 1.401, 21.588], [1.958, 5.556, 21.59], [-2.89, 2.786, 21.588], [-0.813, 6.941, 21.59], [-2.604, 10.283, 22.48], [-4.681, 6.129, 22.482], [2.937, 7.513, 22.481], [0.859, 3.358, 22.481], [0.166, 8.897, 22.48], [-1.911, 4.744, 22.482], [-4.336, 3.357, 23.361], [-2.256, 7.518, 23.366], [-7.107, 4.742, 23.361], [-5.026, 8.902, 23.366], [-1.566, 1.971, 23.361], [0.515, 6.132, 23.366], [-1.162, 9.703, 24.256], [-3.234, 5.559, 24.257], [-3.932, 11.088, 24.259], [-6.005, 6.942, 24.256], [1.609, 8.317, 24.258], [-0.464, 4.171, 24.257], [-2.14, 11.211, 24.606], [-4.214, 7.063, 24.614], [3.4, 8.439, 24.61], [1.328, 4.291, 24.611], [0.631, 9.824, 24.606], [-1.444, 5.678, 24.613], [-3.12, 9.254, 25.521], [-5.193, 5.101, 25.501], [2.424, 6.478, 25.523], [0.348, 2.328, 25.499], [-0.347, 7.866, 25.521], [-2.424, 3.717, 25.498]]}, "structure_relaxed_in_r2scan": {"lattice_angstrom": [[4.156, 8.311, 0.0], [-8.311, 4.156, 0.0], [-0.837, -1.483, 42.725]], "species": ["Ti", "Ti", "Ti", "Ti", "Ti", "Ti", "B", "B", "B", "B", "B", "B", "B", "B", "B", "B", "B", "B", "Ti", "Ti", "Ti", "Ti", "Ti", "Ti", "Ti", "Ti", "Ti", "Ti", "Ti", "Ti", "As", "As", "As", "As", "As", "As", "In", "In", "In", "In", "In", "As", "As", "As", "As", "As", "Al", "Al", "Al", "Al", "Al", "As", "As", "As", "As", "As", "In", "In", "In", "In", "In", "As", "As", "As", "As", "As", "Al", "Al", "Al", "Al", "Al", "As", "As", "As", "As", "As", "In", "In", "In", "In", "In", "As", "As", "As", "As", "As", "Al", "Al", "Al", "Al", "Al", "As", "As", "As", "As", "As", "In", "In", "In", "In", "In", "As", "As", "As", "As", "As", "Al", "Al", "Al", "Al", "Al", "As", "As", "As", "As", "As", "As", "As", "Ti", "Ti", "Ti", "Ti", "Ti", "Ti", "Ti", "Ti", "Ti", "Ti", "Ti", "Ti", "B", "B", "B", "B", "B", "B", "B", "B", "B", "B", "B", "B", "Ti", "Ti", "Ti", "Ti", "Ti", "Ti", "Ti", "Ti", "Ti", "Ti", "Ti", "Ti", "B", "B", "B", "B", "B", "B", "B", "B", "B", "B", "B", "B", "Ti", "Ti", "Ti", "Ti", "Ti", "Ti", "Ti", "Ti", "Ti", "Ti", "Ti", "Ti", "B", "B", "B", "B", "B", "B", "B", "B", "B", "B", "B", "B", "Ti", "Ti", "Ti", "Ti", "Ti", "Ti", "Ti", "Ti", "Ti", "Ti", "Ti", "Ti", "B", "B", "B", "B", "B", "B", "B", "B", "B", "B", "B", "B", "Ti", "Ti", "Ti", "Ti", "Ti", "Ti"], "cartesian_positions_angstrom": [[-4.014, 3.816, -16.346], [-6.785, 5.187, -16.339], [0.845, 6.568, -16.334], [-1.241, 2.408, -16.337], [-4.706, 9.339, -16.323], [-1.945, 7.964, -16.326], [-5.798, 7.152, -15.434], [-0.27, 4.361, -15.442], [-3.026, 5.78, -15.442], [-0.966, 9.919, -15.41], [1.813, 8.519, -15.393], [-3.738, 11.29, -15.388], [0.707, 2.858, -15.048], [-4.817, 5.646, -15.042], [-2.057, 4.257, -15.054], [2.796, 7.01, -15.007], [0.015, 8.404, -14.982], [-2.76, 9.798, -14.999], [1.706, 4.842, -14.296], [-5.908, 3.515, -14.308], [-1.036, 6.254, -14.305], [-3.152, 2.102, -14.297], [-0.348, 0.7, -14.24], [-3.836, 7.639, -14.229], [-6.254, 6.249, -13.337], [-0.76, 3.421, -13.342], [-3.425, 4.933, -13.326], [1.387, 7.546, -13.257], [-1.414, 9.129, -13.236], [-4.182, 10.409, -13.211], [0.224, 5.415, -12.22], [-4.428, 2.958, -12.219], [-2.313, 7.027, -12.167], [-1.858, 1.332, -12.174], [-5.274, 8.287, -12.124], [-7.228, 4.216, -12.124], [2.175, 6.654, -10.438], [-2.166, 9.981, -10.417], [-6.233, 6.245, -10.276], [-2.111, 2.746, -9.901], [-2.039, 5.583, -9.902], [-4.158, 10.393, -8.665], [0.151, 6.274, -8.61], [-0.138, 10.358, -8.605], [-4.217, 6.211, -8.567], [0.065, 2.112, -8.564], [-4.232, 4.116, -7.227], [-4.171, 8.336, -7.267], [0.019, -0.016, -7.268], [0.08, 4.206, -7.228], [0.005, 8.314, -7.236], [-6.267, 4.152, -5.866], [-6.196, 8.316, -5.865], [2.095, 8.314, -5.907], [-2.076, 4.157, -5.938], [-2.089, 8.31, -5.909], [-2.078, 10.389, -4.298], [-6.233, 6.233, -4.298], [2.078, 6.233, -4.298], [-2.078, 2.078, -4.298], [-2.078, 6.233, -4.298], [-4.156, 2.078, -2.695], [-4.156, 6.233, -2.695], [-4.156, 10.389, -2.695], [0.0, 2.078, -2.695], [0.0, 6.233, -2.695], [-4.156, 4.156, -1.348], [-4.156, 8.311, -1.348], [0.0, 0.0, -1.348], [0.0, 4.156, -1.348], [0.0, 8.311, -1.348], [-6.233, 4.156, 0.0], [-6.233, 8.311, 0.0], [2.078, 8.311, 0.0], [-2.078, 4.156, 0.0], [-2.078, 8.311, 0.0], [-2.078, 10.389, 1.603], [-6.233, 6.233, 1.603], [2.078, 6.233, 1.603], [-2.078, 2.078, 1.603], [-2.078, 6.233, 1.603], [-4.156, 2.078, 3.206], [-4.156, 6.233, 3.206], [-4.156, 10.389, 3.206], [0.0, 2.078, 3.206], [0.0, 6.233, 3.206], [-4.156, 4.156, 4.554], [-4.156, 8.311, 4.554], [0.0, 0.0, 4.554], [0.0, 4.156, 4.554], [0.0, 8.311, 4.554], [-6.261, 4.16, 5.916], [-6.219, 8.308, 5.882], [2.096, 8.4, 5.922], [-2.092, 4.152, 5.867], [-2.086, 8.34, 5.924], [2.157, 6.268, 7.412], [-2.177, 6.212, 7.455], [-2.069, 10.416, 7.554], [-6.375, 6.249, 7.512], [-2.042, 2.17, 7.576], [0.024, 6.311, 8.887], [-4.172, 2.21, 9.188], [-4.174, 10.142, 9.154], [-4.25, 5.947, 9.069], [-0.034, 2.243, 9.244], [-0.169, 8.324, 10.21], [0.168, 4.41, 10.392], [-4.335, 7.998, 10.326], [-4.211, 4.159, 10.833], [-4.186, 11.182, 11.391], [-7.036, 4.924, 11.591], [-2.21, 7.773, 11.595], [1.72, 8.075, 11.759], [-1.568, 1.998, 11.915], [2.128, 4.213, 12.044], [-1.236, 5.516, 12.192], [-1.635, 10.922, 12.299], [-5.173, 5.068, 13.422], [0.426, 2.361, 13.432], [-3.188, 9.21, 13.451], [-0.349, 7.875, 13.441], [-2.56, 3.707, 13.387], [2.42, 6.426, 13.526], [-3.432, 11.969, 14.199], [-2.762, 6.437, 14.281], [2.069, 9.24, 14.289], [0.02, 5.073, 14.361], [-5.523, 7.799, 14.445], [-0.698, 10.572, 14.518], [-6.62, 5.669, 15.151], [-1.084, 2.932, 15.151], [-1.795, 8.429, 15.178], [-3.872, 4.29, 15.162], [0.975, 7.042, 15.176], [-4.562, 9.806, 15.188], [-0.114, 1.382, 15.472], [-5.664, 4.167, 15.53], [-0.82, 6.914, 15.53], [-3.57, 8.3, 15.552], [-2.859, 2.787, 15.515], [1.966, 5.535, 15.572], [2.953, 7.524, 16.408], [-1.894, 4.753, 16.421], [0.864, 3.357, 16.432], [-4.667, 6.118, 16.447], [-2.604, 10.278, 16.448], [0.173, 8.882, 16.444], [-4.327, 3.356, 17.319], [-2.251, 7.504, 17.325], [-7.104, 4.743, 17.301], [-5.021, 8.89, 17.331], [-1.55, 1.968, 17.296], [0.519, 6.122, 17.324], [-1.158, 9.7, 18.212], [-3.232, 5.542, 18.208], [-3.929, 11.088, 18.198], [-6.004, 6.926, 18.21], [1.619, 8.315, 18.2], [-0.465, 4.158, 18.204], [-2.135, 11.21, 18.57], [-4.212, 7.048, 18.575], [3.405, 8.435, 18.555], [1.327, 4.279, 18.573], [0.64, 9.824, 18.566], [-1.443, 5.662, 18.568], [-3.122, 9.24, 19.46], [-5.199, 5.077, 19.453], [2.421, 6.465, 19.457], [0.337, 2.309, 19.453], [-0.345, 7.851, 19.456], [-2.425, 3.69, 19.451], [-0.696, 10.625, 20.34], [-2.772, 6.467, 20.344], [-3.467, 12.012, 20.342], [-5.544, 7.853, 20.342], [2.078, 9.239, 20.339], [-0.004, 5.082, 20.342], [-1.791, 8.435, 21.233], [-3.867, 4.281, 21.23], [-4.562, 9.821, 21.232], [-6.639, 5.665, 21.231], [0.98, 7.049, 21.233], [-1.098, 2.897, 21.231], [-5.659, 4.163, 21.596], [-3.581, 8.318, 21.6], [-0.118, 1.392, 21.595], [1.958, 5.546, 21.599], [-2.888, 2.778, 21.596], [-0.81, 6.932, 21.599], [-2.599, 10.285, 22.487], [-4.675, 6.132, 22.49], [2.942, 7.515, 22.489], [0.867, 3.36, 22.49], [0.173, 8.898, 22.487], [-1.906, 4.747, 22.489], [-4.329, 3.358, 23.369], [-2.249, 7.52, 23.376], [-7.101, 4.745, 23.368], [-5.018, 8.906, 23.373], [-1.56, 1.973, 23.368], [0.52, 6.134, 23.377], [-1.161, 9.697, 24.261], [-3.233, 5.552, 24.26], [-3.933, 11.081, 24.26], [-6.006, 6.934, 24.258], [1.608, 8.311, 24.263], [-0.465, 4.164, 24.261], [-2.139, 11.204, 24.62], [-4.214, 7.054, 24.63], [3.4, 8.432, 24.624], [1.326, 4.28, 24.628], [0.632, 9.819, 24.622], [-1.444, 5.671, 24.63], [-3.124, 9.238, 25.529], [-5.195, 5.087, 25.511], [2.418, 6.47, 25.534], [0.343, 2.31, 25.508], [-0.351, 7.855, 25.535], [-2.432, 3.702, 25.506]]}}], "notes_on_the_results": {"notes": ["in cell 1 the two interfaces together are rich in the semiconductor's anions, as the search could choose among a face's endings and add atoms; a real contact with fewer to draw on could have another barrier", "the search could add or remove atoms at the chemical potentials given, as if from a reservoir, and the interface energy includes what that gained; had the two crystals been their only source, with pure elements left over or the alloy's proportions shifted, the same cells would give 2.39 J/m², or less if those elements reacted in turn", "along (001) this ordered alloy is a stack of pure planes, and the search tried only three of each face's four endings, so which parent compound's layer meets the contact, and a surplus of up to a plane, may come from that limit or from only a slight preference"]}, "run_times": ["structure search with the learned potential PET-MAD, 5 runs (125 to 220 atoms): 722 to 1,154 s each on 16 vCPUs (AMD EPYC, Intel Xeon).", "r²SCAN relaxation in our DFT code (220 atoms): 256 s on 16 vCPUs (AMD EPYC).", "r²SCAN single point in our DFT code (220 atoms): 592 s on 60 vCPUs (AMD EPYC)."]}